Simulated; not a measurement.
{"reaction": "[Ge(H₂O)₄]²⁺ + C₆H₅O₇³⁻ ⇌ [Ge(C₆H₅O₇)]⁻ + 4 H₂O", "what": "Binding of C₆H₅O₇³⁻, to give Ge(II) with 1 × citrate, at a net charge of −1", "ligand": {"name": "citrate", "as_a_neutral_molecule": "C₆H₈O₇", "SMILES_without_its_movable_protons,_and_with_its_donors_numbered": "[O-:1]C(CC([O-:4])=[O:5])(CC([O-:6])=[O:7])C([O-:2])=[O:3]"}, "about": "An equilibrium in water at 25 °C and infinite dilution, of the sort that decides what wet etches, cleans and polishes dissolve and keep in solution. A complex here has one central atom, and is given in its lowest form found, with whatever number of bound waters that has. Ions and ligands are crossed to fill series, so many of these species would really precipitate, polymerise or react further, or form too slowly to be seen, and none of that is considered.", "series": ["Binding of C₆H₅O₇³⁻, to give M(II) with 1 × citrate, at a net charge of −1", "Binding of L, with a charge of −3, to give Ge(II) with 1 × L, at a net charge of −1", "Binding of C₆H₅O₇³⁻, to give Ge(II) with n × citrate, at a net charge of +2 − 3n"], "method": {"solvent": "There are two models of the water, both inside a continuum. The fuller one gives each solute 12 explicit outer waters, beyond any that are bound to its centre. The other has no outer waters. The continuum has no hydrogen bonds, and hydrates small or highly charged ions too weakly, so without outer waters a reaction that neutralises charge is often too favourable by many powers of ten.", "structures": "The learned potential OrbMol-v2, with a cheap continuum and corrections from DFT, searched the number of bound waters, the donors, the protons' places, the shape and the conformation. The lowest forms were then relaxed in B3LYP-D4 by PySCF, in C-PCM water with SMD's radii, with def2-SVP on H to F, def2-TZVP on heavier atoms (less the main groups' f functions), and diffuse functions on N, chalcogens and halogens. They were ranked by their free energy in ωB97M-V, the main method, less 8 kJ/mol for each bound water, which is our estimate of its gain from outer waters. The lowest was given outer waters, as were any close second and any likely form with one or two more bound waters, which may last only among outer ones. The lowest of those was then taken, by that method and the potential's vibrations, or by DFT's own where those were in doubt. It's used in every method. The model with no outer waters uses the form from which that cluster was begun, which needn't be its own lowest. Except under its clusters, a species is described below as it is with no outer waters.", "outer_waters": "The learned potential searched about 250 arrangements of the outer waters on that form, and B3LYP-D4 relaxed the whole of the likeliest cluster in which the solute keeps its protons and ligands. Its vibrations are from one-sided differences of DFT's forces, less the potential's estimate of their anharmonic error. A solute X has the chemical potential of X(H₂O)₁₂, less that of (H₂O)₁₂ at a twelfth of the liquid's concentration. One minimum so stands for the liquid's many arrangements. Bound waters may come off as it relaxes, which leaves more than 12 outer ones, and those further ones are subtracted at water's own chemical potential. The solute's conformation isn't searched again among the waters, so it may keep an inner hydrogen bond that they would really open. A free ligand, or an ion with only water's ligands, usually has the mean of two or three independent searches. Any CCSD(T) value with outer waters is ωB97M-V's, plus what CCSD(T) changes in the reaction without them, in which each proton is for this counted as H₃O⁺ less H₂O. There is none if a species has another form among the waters.", "free_energies": "All methods share the terms for nuclear motion: a rigid rotor with B3LYP-D4's unscaled harmonic vibrations, from differences of its forces, with Grimme's free-rotor entropy for modes under about 100 cm⁻¹. Small imaginary wavenumbers, which waters' nearly free turns often give, count as real. The terms include the spin's multiplicity and the symmetry number, which for a complex and its clusters is that of its donors on the nearest ideal polyhedron, halved if it's chiral and its ligand isn't. A linear complex has the whole molecule's, if that is larger. Other forms, conformers and orbital degeneracy aren't counted. Solutes are at 1 mol/L, and water is the pure liquid.", "energies": "Final energies are single points by PySCF, in the def2-TZVPD basis with density fitting, in SMD's continuum of water at 25 °C, with SMD18's radii for Br and I and at least 2 Å for each metal. Elements past Kr have def2's scalar-relativistic core potentials, and there is no other relativity, no spin–orbit coupling and no counterpoise correction. The second continuum is C-PCM, with 1.2 times the van der Waals radii (1.32 Å for H, and at least 2.4 Å for metals) and no surface tensions. The values in a vacuum are on the same structures. There most ions with two or more negative charges don't bind their last electrons, which only the basis holds in.", "water": "With outer waters, a water molecule's chemical potential is the step from (H₂O)₁₂ to (H₂O)₁₃, by the means of about 16 searches of each. Without them, it's that of one molecule in the continuum, at 55.34 mol/L.", "properties": "Charges, spins and Wiberg's bond orders are of ωB97M-V's orbitals in SMD, in intrinsic atomic orbitals that are built on the free atoms' Hartree–Fock orbitals. The frontier levels are that calculation's too, where the lowest empty one is often a diffuse state, and the dipole is about the centre of mass.", "tests": "Of 464 species that were searched again with twice the starts, 13 came out over 14 kJ/mol lower with outer waters, which is 2.5 powers of ten in a constant, and 13 as much higher. The largest fall was 25 kJ/mol. Of 925 searches of outer waters on ions that had several, 1 ended over 25 kJ/mol above their middle one, or the lower of two. Such a stray is left out, but wouldn't be noticed in a complex with a ligand, which nearly always has only one. In 189 reactions with no outer waters, ωB97M-V/def2-QZVPPD was 2.9 kJ/mol from the main method on average (4.2% of their free energies' mean size). In 189 reactions with no outer waters, ωB97M-V by Psi4 was 0.9 kJ/mol from the main method on average (1.3% of their free energies' mean size).", "runs": "The runs below include those on rival forms, whose warnings needn't apply to the forms that are used."}, "results": [{"model": "with 12 outer waters", "equation": "[Ge(H₂O)₄]²⁺ + C₆H₅O₇³⁻ ⇌ [Ge(C₆H₅O₇)]⁻ + 4 H₂O", "known_error": "Against 553 binding constants that were measured, or follow from measured constants, ωB97M-V's values with 12 outer waters were 2.5 powers of ten off on average (50% of their mean size), with a mean error of +1.8. The other methods' average misses were: PBE0-D3(BJ) 3.3, r²SCAN-D4 2.9, CCSD(T) 2.5 (on 131). Between like-charged cases that differ only in the ion or the ligand, the 2741 changes were off by 67% of their measured mean size, and 92% of the 1754 of a power of ten or more had the right sign. Within one oxidation state, the 2708 changes were off by 67% of their measured mean size, and 92% of the 1736 of a power of ten or more had the right sign. The check of ωB97M-V, whose marks were 2 powers of ten, 50% and 85%, was missed. For the 80 with a ligand that we class, like this one, as binding by three or more donors, the mean error was +6.2, with a standard deviation of 4.0. For the 16 with this case's charges, the mean error was +4.6, with a standard deviation of 1.6. For the 14 with this ligand, the mean error was +4.2, with a standard deviation of 1.5. Too few have this ion to give an error for those.", "scatter": "Independent searches of one solute's outer waters scatter by about 6 kJ/mol, which here is a standard deviation of about 1.4 in the value.", "log₁₀ K of binding": {"ωB97M-V": 18.2, "PBE0-D3(BJ)": 19.8, "r²SCAN-D4": 17.5}, "agreement": "The 3 methods agree in sign, and span 2.3, or 13% of ωB97M-V's value. They share the structures and the model of the water, whose errors aren't in that spread."}, {"model": "with no outer waters", "equation": "[Ge(H₂O)₄]²⁺ + C₆H₅O₇³⁻ ⇌ [Ge(C₆H₅O₇)]⁻ + 4 H₂O", "known_error": "Against 553 binding constants that were measured, or follow from measured constants, ωB97M-V's values with no outer waters were 9.3 powers of ten off on average (185% of their mean size), with a mean error of +9.3. The other methods' average misses were: PBE0-D3(BJ) 10.0, r²SCAN-D4 10.1, LC-ωPBE-D3(BJ) 10.4, CCSD(T) 9.1 (on 188). Between like-charged cases that differ only in the ion or the ligand, the 2741 changes were off by 121% of their measured mean size, and 93% of the 1754 of a power of ten or more had the right sign. Within one oxidation state, the 2708 changes were off by 120% of their measured mean size, and 93% of the 1736 of a power of ten or more had the right sign. The check of ωB97M-V, whose marks were 2 powers of ten, 50% and 85%, was missed. For the 80 with a ligand that we class, like this one, as binding by three or more donors, the mean error was +16.8, with a standard deviation of 9.9. For the 16 with this case's charges, the mean error was +13.9, with a standard deviation of 3.7. For the 14 with this ligand, the mean error was +14.1, with a standard deviation of 5.5. Too few have this ion to give an error for those.", "log₁₀ K of binding": {"ωB97M-V": 42.8, "PBE0-D3(BJ)": 44.6, "r²SCAN-D4": 43.6, "LC-ωPBE-D3(BJ)": 46.6}, "agreement": "The 4 methods agree in sign, and span 3.8, or 9% of ωB97M-V's value. They share the structures and the model of the water, whose errors aren't in that spread.", "in_another_continuum": {"ωB97M-V in C-PCM": 60.3}}], "free_energy's_parts_kJ_per_mol": {"ωB97M-V energy in a vacuum": -2476.7, "ωB97M-V SMD solvation": 2290.7, "B3LYP-D4 nuclear motion, with spin and symmetry": -58.6, "total with no outer waters": -244.5, "ωB97M-V change to the model with outer waters": 140.4, "total with 12 outer waters": -104.1}, "species": [{"species": "[Ge(H₂O)₄]²⁺", "spin": "singlet", "coordination_number": 4, "shape": "distorted seesaw", "bonds_to_the_centre": [{"donor": "H₂O", "B3LYP-D4_lengths_Å": [2.044, 2.076, 2.271, 2.273], "ωB97M-V_bond_orders": [0.49, 0.47, 0.32, 0.33]}], "ωB97M-V_charges_e": {"Ge": 1.07, "H₂O, on average": 0.23}, "most_positive_proton": {"on": "O", "ωB97M-V_charge_e": 0.459, "B3LYP-D4_bond_length_Å": 0.976}, "ωB97M-V_levels_eV": {"highest filled": -10.765, "lowest empty": 0.534}, "ωB97M-V_dipole_D": 6.5, "ωB97M-V_SMD_solvation_energy_kJ_per_mol": -983.4, "B3LYP-D4_zero_point_energy_kJ_per_mol": 257.7, "symmetry_number": 2, "searched": {"relaxations by the learned potential": 264, "constitutions ranked by DFT": 8, "forms that DFT began to relax": 6}, "other_forms": [{"form": "[Ge(H₂O)₅]²⁺", "spin": "singlet", "shape": "square pyramidal", "donors": {"H₂O": 5}, "free_energy_above_it_with_no_outer_waters_kJ_per_mol": {"ωB97M-V": 10.6, "PBE0-D3(BJ)": 9.4, "r²SCAN-D4": 7.6, "LC-ωPBE-D3(BJ)": 15.4}}, {"form": "[Ge(H₂O)₃]²⁺", "spin": "singlet", "shape": "trigonal pyramidal", "donors": {"H₂O": 3}, "free_energy_above_it_with_no_outer_waters_kJ_per_mol": {"ωB97M-V": 7.1, "PBE0-D3(BJ)": 8.3, "r²SCAN-D4": 10.9, "LC-ωPBE-D3(BJ)": 2.9}}], "its_clusters_with_outer_waters": [{"hydrogen_bonds_given_to_the_outer_waters": 8, "hydrogen_bonds_taken_from_them": 2, "ωB97M-V_charge_on_them_e": 0.69, "B3LYP-D4_bonds_to_the_centre_Å": {"H₂O": [2.003, 2.029, 2.2, 2.402]}, "ωB97M-V_chemical_potential_less_that_with_no_outer_waters_kJ_per_mol": -45.5}, {"its_form_in_this_cluster": {"form": "[Ge(H₂O)₃]²⁺", "spin": "singlet", "shape": "trigonal pyramidal", "donors": {"H₂O": 3}}, "hydrogen_bonds_given_to_the_outer_waters": 6, "hydrogen_bonds_taken_from_them": 0, "ωB97M-V_charge_on_them_e": 0.71, "B3LYP-D4_bonds_to_the_centre_Å": {"H₂O": [1.958, 1.982, 1.991]}, "ωB97M-V_chemical_potential_less_that_with_no_outer_waters_kJ_per_mol": -56.8}]}, {"species": "C₆H₅O₇³⁻", "spin": "singlet", "the_ligands'_movable_protons_are_on": {"alcohol O": 1}, "most_positive_proton": {"on": "O", "ωB97M-V_charge_e": 0.385, "B3LYP-D4_bond_length_Å": 0.98}, "ωB97M-V_most_negative_donor's_charge_e": -0.79, "ωB97M-V_levels_eV": {"highest filled": -9.117, "lowest empty": 1.081}, "ωB97M-V_dipole_D": 4.81, "ωB97M-V_SMD_solvation_energy_kJ_per_mol": -1658.4, "B3LYP-D4_zero_point_energy_kJ_per_mol": 300.8, "symmetry_number": 1, "searched": {"relaxations by the learned potential": 264, "constitutions ranked by DFT": 3, "forms that DFT began to relax": 4}, "its_clusters_with_outer_waters": [{"hydrogen_bonds_given_to_the_outer_waters": 0, "hydrogen_bonds_taken_from_them": 10, "ωB97M-V_charge_on_them_e": -0.82, "ωB97M-V_chemical_potential_less_that_with_no_outer_waters_kJ_per_mol": -39.9}, {"hydrogen_bonds_given_to_the_outer_waters": 0, "hydrogen_bonds_taken_from_them": 12, "ωB97M-V_charge_on_them_e": -0.9, "ωB97M-V_chemical_potential_less_that_with_no_outer_waters_kJ_per_mol": -43.4}, {"hydrogen_bonds_given_to_the_outer_waters": 0, "hydrogen_bonds_taken_from_them": 12, "ωB97M-V_charge_on_them_e": -0.86, "ωB97M-V_chemical_potential_less_that_with_no_outer_waters_kJ_per_mol": -43.7}]}, {"species": "[Ge(C₆H₅O₇)]⁻", "spin": "singlet", "coordination_number": 3, "shape": "distorted trigonal pyramidal", "bonds_to_the_centre": [{"donor": "alcohol O of C₆H₅O₇", "B3LYP-D4_lengths_Å": [1.904], "ωB97M-V_bond_orders": [0.64]}, {"donor": "carboxyl O (like atom 4) of C₆H₅O₇", "B3LYP-D4_lengths_Å": [1.987], "ωB97M-V_bond_orders": [0.54]}, {"donor": "carboxyl O (like atom 2) of C₆H₅O₇", "B3LYP-D4_lengths_Å": [2.001], "ωB97M-V_bond_orders": [0.53]}], "ωB97M-V_charges_e": {"Ge": 0.91, "C₆H₅O₇": -1.91}, "the_ligands'_movable_protons_are_on": {"carboxyl O (like atom 4)": 1}, "most_positive_proton": {"on": "O", "ωB97M-V_charge_e": 0.393, "B3LYP-D4_bond_length_Å": 1.007}, "ωB97M-V_levels_eV": {"highest filled": -9.597, "lowest empty": 1.003}, "ωB97M-V_dipole_D": 7.16, "ωB97M-V_SMD_solvation_energy_kJ_per_mol": -228.0, "B3LYP-D4_zero_point_energy_kJ_per_mol": 310.5, "symmetry_number": 0.5, "searched": {"relaxations by the learned potential": 308, "constitutions ranked by DFT": 32, "forms that DFT began to relax": 9}, "other_forms": [{"form": "[Ge(C₆H₆O₇)(OH)]⁻", "spin": "singlet", "shape": "trigonal pyramidal", "donors": {"alcohol O of C₆H₆O₇": 1, "carboxyl O (like atom 2) of C₆H₆O₇": 1, "OH": 1}, "the_ligands'_movable_protons_are_on": {"carboxyl O (like atom 4)": 2}, "free_energy_above_it_with_no_outer_waters_kJ_per_mol": {"ωB97M-V": 23.8, "PBE0-D3(BJ)": 20.6, "r²SCAN-D4": 16.0, "LC-ωPBE-D3(BJ)": 25.2}}], "B3LYP-D4_harmonic_wavenumbers_cm⁻¹": "54 74 75 96 130 204 220 238 277 278 303 340 345 406 437 519 545 566 581 624 678 722 746 825 845 894 899 913 938 945 1063 1098 1165 1202 1255 1292 1304 1339 1345 1354 1389 1396 1453 1654 1697 1751 3040 3059 3062 3124 3156", "B3LYP-D4_atoms_Å": "Ge 0.000 0.000 0.000; O 0.686 -0.675 -1.642; C -0.024 -1.852 -2.016; C 0.153 -2.100 -3.521; C -0.207 -0.928 -4.414; O 0.066 0.283 -3.941; O -0.683 -1.063 -5.529; C 0.512 -3.054 -1.217; C 0.543 -2.922 0.302; O 0.368 -1.753 0.860; O 0.766 -3.926 0.982; C -1.522 -1.639 -1.652; O -1.710 -0.755 -0.714; O -2.423 -2.276 -2.188; H -0.425 -2.975 -3.839; H 1.218 -2.317 -3.706; H 1.556 -3.226 -1.530; H -0.050 -3.965 -1.468; H 0.412 0.189 -3.000", "its_clusters_with_outer_waters": [{"hydrogen_bonds_given_to_the_outer_waters": 0, "hydrogen_bonds_taken_from_them": 9, "ωB97M-V_charge_on_them_e": -0.37, "B3LYP-D4_bonds_to_the_centre_Å": {"alcohol O of C₆H₅O₇": [1.917], "carboxyl O (like atom 4) of C₆H₅O₇": [1.991], "carboxyl O (like atom 2) of C₆H₅O₇": [2.024]}, "ωB97M-V_chemical_potential_less_that_with_no_outer_waters_kJ_per_mol": 10.9}], "the_first_cluster's_B3LYP-D4_atoms_Å": "Ge 0.000 0.000 0.000; O 1.064 -0.533 -1.502; C 0.634 -1.803 -1.991; C 1.111 -1.965 -3.442; C 0.653 -0.863 -4.371; O 0.635 0.366 -3.877; O 0.334 -1.062 -5.537; C 1.212 -2.925 -1.113; C 0.967 -2.812 0.384; O 0.487 -1.711 0.894; O 1.264 -3.768 1.107; C -0.916 -1.839 -1.897; O -1.417 -0.990 -1.053; O -1.589 -2.627 -2.561; H 0.798 -2.930 -3.852; H 2.213 -1.941 -3.437; H 2.306 -2.934 -1.245; H 0.843 -3.905 -1.448; H 0.882 0.321 -2.902; O -2.956 -2.805 -6.787; H -3.527 -3.050 -7.531; H -2.705 -1.856 -6.930; O -3.918 -2.359 -4.175; H -3.601 -2.637 -5.062; H -3.149 -2.465 -3.580; O -1.849 1.664 -8.801; H -1.925 1.016 -8.059; H -1.502 2.468 -8.389; O -0.369 -3.658 -6.407; H -1.310 -3.459 -6.627; H -0.019 -2.794 -6.102; O 1.109 -3.322 3.850; H 1.138 -3.451 2.874; H 0.619 -2.495 3.967; O -2.073 1.314 -2.855; H -1.222 1.174 -3.305; H -2.098 0.601 -2.192; O -3.823 0.359 -4.785; H -3.252 0.748 -4.083; H -3.935 -0.584 -4.512; O -2.087 -0.215 -6.794; H -2.700 0.076 -6.066; H -1.225 -0.373 -6.359; O -0.876 -4.990 -3.975; H -1.084 -4.210 -3.423; H -0.656 -4.593 -4.847; O 1.004 -4.528 -8.633; H 0.891 -3.847 -9.312; H 0.503 -4.187 -7.852; O 3.082 -0.536 2.036; H 2.215 -0.971 2.019; H 3.328 -0.466 1.085; O 3.704 -0.384 -0.695; H 2.793 -0.423 -1.069; H 4.044 0.486 -0.954"}], "run_times": ["a search by a learned potential (OrbMol-v2, with a cheap continuum), with single points by B3LYP-D4 in C-PCM water in PySCF, 2 runs (3 to 16 atoms): 18 to 63 s each on 8 vCPUs (AMD EPYC, Intel Xeon).", "relaxation of the likeliest forms by B3LYP-D4 in C-PCM water, in PySCF, 3 runs (16 to 22 atoms): 370 to 1,050 s each on 8 vCPUs (AMD EPYC).", "a search by a learned potential (OrbMol-v2, with a cheap continuum), with single points and forces by B3LYP-D4 in C-PCM water in PySCF (16 atoms): 80 s on 8 vCPUs (AMD EPYC).", "relaxation of the likeliest forms by B3LYP-D4 in C-PCM water, in PySCF (3 atoms): 17 s on 4 vCPUs (AMD EPYC).", "vibrations by B3LYP-D4 in C-PCM water, in PySCF, 3 runs (3 to 13 atoms): 5 to 278 s each on 4 vCPUs (AMD EPYC, Intel Xeon).", "def2-TZVPD single points in PySCF, in four functionals in SMD water, and in ωB97M-V also in C-PCM and a vacuum, 12 runs (3 to 19 atoms): 11 to 1,124 s each on 4 vCPUs (AMD EPYC, Intel Xeon).", "vibrations by B3LYP-D4 in C-PCM water, in PySCF, 4 runs (16 to 22 atoms): 170 to 711 s each on 16 vCPUs (AMD EPYC, Intel Xeon).", "a search of outer waters by a learned potential (OrbMol-v2, with a cheap continuum), 9 runs (49 to 58 atoms): 847 to 1,445 s each on 32 vCPUs (AMD EPYC, Intel Xeon).", "relaxation with outer waters by B3LYP-D4 in C-PCM water, in PySCF, 8 runs (49 to 55 atoms): 632 to 2,224 s each on 16 vCPUs (AMD EPYC, Intel Xeon).", "def2-TZVPD single points in PySCF, in three functionals in SMD water, 4 runs (49 to 52 atoms): 851 to 1,017 s each on 16 vCPUs (AMD EPYC, Intel Xeon).", "vibrations with outer waters by B3LYP-D4 in C-PCM water, in PySCF, 13 runs (49 to 55 atoms): 926 to 3,485 s each on 32 vCPUs (AMD EPYC, Intel Xeon).", "a search by a learned potential (OrbMol-v2, with a cheap continuum), with single points by B3LYP-D4 in C-PCM water in PySCF (18 atoms): 146 s on 16 vCPUs (Intel Xeon).", "def2-TZVPD single points in PySCF, in three functionals in SMD water, 5 runs (54 to 58 atoms): 712 to 1,634 s each on 32 vCPUs (AMD EPYC).", "a search by a learned potential (OrbMol-v2, with a cheap continuum), with single points and forces by B3LYP-D4 in C-PCM water in PySCF (28 atoms): 813 s on 16 vCPUs (AMD EPYC).", "def2-TZVPD single points in PySCF, in four functionals in SMD water, and in ωB97M-V also in C-PCM and a vacuum (22 atoms): 511 s on 8 vCPUs (AMD EPYC).", "a search for forms with more bound waters by a learned potential (OrbMol-v2, with a cheap continuum), with single points by B3LYP-D4 in C-PCM water in PySCF (22 atoms): 101 s on 8 vCPUs (AMD EPYC).", "relaxation with outer waters by B3LYP-D4 in C-PCM water, in PySCF (58 atoms): 896 s on 32 vCPUs (Intel Xeon)."]}